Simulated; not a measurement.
{"formula": "LiCu6Al6", "space_group": "Immm", "property": "electric field gradients and quadrupole couplings", "method": {"name": "r²SCAN", "program": "dft", "known_error": "In our tests on 74 crystals, 83 quadrupole couplings of various elements lay typically 10% from the measured ones, and within 25% four times in five, though small ones can be far off."}, "notes": ["The gradients are for atoms at rest. Vzz is the tensor's principal value of largest size. A coupling is the size of eQVzz/h, for the isotope's tabulated quadrupole moment Q (Stone, IAEA, INDC(NDS)-0833, 2021). A site's number counts its element's sites in the structure's order."], "caution": "Some of these results are doubtful; see the notes after them.", "structure": {"cell": {"a": 4.982, "b": 8.418, "c": 8.531}, "sites": [["Li", "2a", 0, 0, 0], ["Cu", "4h", 0, 0.263, 0.5], ["Cu", "8k", 0.25, 0.25, 0.25], ["Al", "4g", 0, 0.3432, 0], ["Al", "4i", 0, 0, 0.3439], ["Al", "4j", 0.5, 0, 0.188]], "relaxed_in": "r²SCAN", "starting_structure": "a calculated one from the Alexandria database"}, "values": {"sites": {"Li": {"Vzz_1e21_V_per_m2": 0.01}, "Cu1": {"Vzz_1e21_V_per_m2": 3.32, "asymmetry": 1.0, "isotope": "63Cu", "quadrupole_coupling_size_MHz": 17.7, "highest_NQR_line_MHz": 10.2}, "Cu2": {"Vzz_1e21_V_per_m2": -3.33, "asymmetry": 0.69, "Vzz_axis": "at 29° to its shortest bond (to Cu)", "isotope": "63Cu", "quadrupole_coupling_size_MHz": 17.7, "highest_NQR_line_MHz": 9.53}, "Al1": {"Vzz_1e21_V_per_m2": -0.74, "asymmetry": 0.95, "isotope": "27Al", "quadrupole_coupling_size_MHz": 2.63, "highest_NQR_line_MHz": 0.701}, "Al2": {"Vzz_1e21_V_per_m2": 1.54, "asymmetry": 0.74, "isotope": "27Al", "quadrupole_coupling_size_MHz": 5.44, "highest_NQR_line_MHz": 1.5}, "Al3": {"Vzz_1e21_V_per_m2": -2.48, "asymmetry": 0.79, "isotope": "27Al", "quadrupole_coupling_size_MHz": 8.79, "highest_NQR_line_MHz": 2.41}}}, "ground_state": {"method": "r²SCAN", "program": "dft", "energy_above_hull_meV_per_atom": 0, "magnetic_order": "none"}, "notes_on_the_results": {"notes": ["By Löwdin's projections, Cu1's d orbitals hold 9.72 electrons, and dxy + dx²−y² − (dxz + dyz)/2 − dz² is +0.02, with z along the axis of Vzz; Cu2's d orbitals hold 9.72 electrons, and dxy + dx²−y² − (dxz + dyz)/2 − dz² is −0.01, with z along the axis of Vzz. These counts move charge from anions to cations, so they compare only between sites with like neighbours, and to about 0.03 electron. A positive imbalance makes Vzz more positive, but uneven p orbitals, which aren't counted, often outweigh it.", "At Li, Al1, Al2 and Al3, a coarser mesh of k-points may change the gradient by up to a quarter, or by 0.04 × 10²¹ V/m² where it is small.", "At Li the asymmetry comes out as 0.15, and 7Li's coupling and highest NQR line as 0.011 and 0.005 MHz. Only Vzz is given as a value, and it shows only that the gradient is near zero, since in a metal so small a one may be mostly the k-mesh's noise.", "Where the asymmetry is near 1, Vzz's sign and axis say little."]}, "run_times": {"this_property": ["r²SCAN single point with electric field gradients, 2 runs (13 atoms): 10 s (500 k-points) and 20 s (1,215 k-points) on 16 vCPUs (Intel Xeon).", "r²SCAN single point (13 atoms, 500 k-points): 16 s on 16 vCPUs (Intel Xeon).", "Together these used 12 vCPU-minutes."]}}